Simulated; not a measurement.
{"material": "I4/mmm TiH₂(112) on P4/nmm TaMoN(001)", "family": "joints between two conductors", "design": {"substrate": "TaMoN", "film": "TiH2", "fit": 1}, "method": "One abrupt interface between two stoichiometric slabs in vacuum, at 0 K, with the film strained to the substrate. Indices are on the axes of each space group's standard setting. Each crystal was relaxed beforehand in r²SCAN+rVV10 in VASP. The learned potential PET-MAD ranked its faces and endings, and with D3 chose the arrangement, and but for magnetic metals and some other magnets set the film's thinning and inner displacements and each slab's far face, which DFT holds as they are. r²SCAN+rVV10 in our DFT code (PAW, 480 eV, dipole correction) relaxed up to 6 Å on each side of the interface, and the same atoms of each slab alone, for up to three pairs of endings. The values are those of the pair with the highest work of separation less the cost of its two cuts, which is the potential's less what the bare slabs gain in DFT.", "check_against_measurements": {"summary": "The works were compared with published values for 30 pairs. The 6 pairs of solid elements, whose values rest on estimated surface energies, were 0.27 J/m² off (root mean square), but the 24 of a metal on a carbide, nitride or boride, mostly measured as liquid drops and then raised by 28% (the median by which the solid metals' calculated surface energies exceed their liquids' measured surface tensions), were 1.3 J/m² too high on average, and their differences hardly beat predicting none (1.15 against 1.26 J/m²). The work functions of 41 faces, nearly all of elements, were 0.31 eV off, and 0.11 eV too low on average. Works between other compounds, and the distance, are unchecked. About a fifth of the library was added after this comparison: most of its magnets, ordered alloys and semimetals, every crystal of over 24 atoms, and those with Pr, Nd or a noble gas.", "properties": {"work of separation": {"bar": "missed, with an error in a change of 1.18 J/m², against a bar of 0.45 and 1.44 for predicting no change", "least_change_taken_as_resolved": "1.45 J/m²"}, "contact potential": {"bar": "missed, with an error in a change of 0.41 eV, against a bar of 0.30 and 0.82 for predicting no change", "least_change_taken_as_resolved": "0.45 eV"}}}, "warnings": ["Nothing tests how far the two crystals would react in time, or whether this interface could be grown. Other faces, endings or oxygen contents can give very different values."], "substrate": {"formula": "TaMoN", "space_group": "P4/nmm", "lattice_lengths_A": [3.072, 3.072, 7.81], "face": "(001)", "cells_in_the_ending": 1, "outer_planes_before_relaxing": "N, Ta at 0.3 Å, Mo at 2.2 Å", "on_the_relaxed_bare_face": "each element's outermost atom lies at a depth of 0.0 Å for N, 0.4 Å for Ta and 2.2 Å for Mo", "bare_work_function_eV": 2.75}, "film": {"formula": "TiH2", "space_group": "I4/mmm", "lattice_lengths_A": [3.194, 3.194, 4.168], "face": "(112)", "cells_in_the_ending": 1, "outer_planes_before_relaxing": "TiH₂, TiH₂ at 1.5 Å", "on_the_relaxed_bare_face": "each element's outermost atom lies at a depth of 0.0 Å for H and 0.4 Å for Ti", "note": "The lattice lengths are the unstrained crystal's, and the bare levels the strained film's.", "bare_work_function_eV": 3.38}, "fit": "2 cells of TiH₂(112) on 3 of TaMoN(001), with [11-1] along [100], in 28.3 Å² and 78 atoms; the film is strained by +2.0% and +0.0% in the plane and −2.3% along its normal", "values": {"work_of_separation_J_per_m2": 2.5, "shortest_distance_across_A": 2.02, "contact_potential_eV": 0.63}, "standard_errors": {}, "definitions": {"work_of_separation_J_per_m2": "The energy to part the interface into two relaxed slabs, with the film still strained.", "shortest_distance_across_A": "The shortest distance between an atom of the substrate and one of the film.", "contact_potential_eV": "The film's work function less the substrate's, on the bare faces that join."}, "search": ["the learned potential PET-MAD, with D3's dispersion, relaxed 32 placings, and has a work of separation of 2.46 J/m² for this one", "TaMoN ends, before relaxing and in one cell of its face, in N, Ta at 0.3 Å, Mo at 2.2 Å", "TiH₂ ends, before relaxing and in one cell of its face, in TiH₂, TiH₂ at 1.5 Å"], "other_endings": [], "bonding": "shortest distance across 2.02 Å (Ti–N, the film's atom first); contacts within 1.17 times their covalent radii and 0.7 Å of both atoms' shortest: Ti–N 10.6 per nm² at 2.02–2.47 Å, H–Ta 7.1 per nm² at 2.08 Å, Ti–Ta 7.1 per nm² at 2.85 Å", "structure": {"cell_A": [[3.072, 0.0, 0.0], [0.0, 9.216, 0.0], [0.0, 0.0, 38.4]], "symbols": "N Ta Mo Mo Ta N N Ta Mo Mo Ta N N Ta Mo Mo Ta N N Ta Mo Mo Ta N N Ta Mo Mo Ta N N Ta Mo Mo Ta N Ti H H Ti H H Ti H H Ti H H Ti H H Ti H H Ti H H Ti H H Ti H H Ti H H Ti H H Ti H H Ti H H Ti H H", "substrate_atoms": 36, "positions_from_the_learned_potential_A": [[3.07, 1.53, 6.85], [1.53, 9.21, 7.21], [3.07, 1.53, 9.04], [1.53, 9.21, 10.53], [0.0, 1.54, 12.36], [1.54, 0.0, 12.7], [0.0, 1.54, 14.62], [1.54, 0.0, 14.96], [3.07, 1.54, 16.78], [1.53, 9.2, 18.25], [3.07, 1.54, 19.99], [1.54, 0.06, 20.46], [3.07, 4.6, 6.85], [1.53, 3.07, 7.21], [3.07, 4.6, 9.04], [1.53, 3.07, 10.53], [0.0, 4.61, 12.36], [1.54, 3.07, 12.7], [0.0, 4.61, 14.62], [1.54, 3.07, 14.96], [3.07, 4.63, 16.8], [1.53, 3.09, 18.26], [3.07, 4.56, 20.19], [1.54, 3.01, 20.47], [3.07, 7.67, 6.85], [1.53, 6.14, 7.21], [3.07, 7.68, 9.04], [1.53, 6.14, 10.53], [0.0, 7.68, 12.36], [1.54, 6.14, 12.7], [0.0, 7.68, 14.62], [1.54, 6.14, 14.96], [3.07, 7.66, 16.8], [1.53, 6.15, 18.34], [3.07, 7.74, 20.19], [1.53, 6.15, 20.5], [1.73, 1.54, 31.13], [0.19, 0.45, 31.55], [0.19, 7.25, 31.55], [0.18, 8.45, 30.01], [1.71, 7.38, 29.85], [1.71, 0.31, 29.85], [1.68, 1.54, 28.41], [0.14, 0.38, 28.44], [0.14, 7.31, 28.44], [0.07, 8.46, 26.93], [1.61, 7.32, 26.93], [1.61, 0.38, 26.93], [1.57, 1.54, 25.43], [0.03, 0.4, 25.42], [0.03, 7.29, 25.43], [0.01, 8.47, 23.91], [1.54, 7.34, 23.95], [1.54, 0.38, 23.92], [1.53, 1.54, 22.38], [0.0, 0.48, 22.51], [3.07, 7.35, 22.25], [1.73, 6.15, 31.13], [0.19, 5.06, 31.55], [0.19, 2.64, 31.55], [0.18, 3.85, 30.01], [1.71, 2.78, 29.85], [1.71, 4.92, 29.85], [1.68, 6.15, 28.41], [0.14, 4.99, 28.44], [0.14, 2.7, 28.44], [0.07, 3.85, 26.93], [1.61, 2.71, 26.93], [1.61, 4.99, 26.93], [1.56, 6.15, 25.44], [0.03, 5.01, 25.43], [0.03, 2.68, 25.42], [0.0, 3.83, 23.91], [1.54, 2.7, 23.92], [1.54, 4.96, 23.96], [1.53, 6.15, 22.53], [3.07, 4.95, 22.26], [3.07, 2.6, 22.52]], "relaxed_positions_A": [[3.07, 1.53, 6.85], [1.53, 9.21, 7.21], [3.07, 1.53, 9.04], [1.53, 9.21, 10.53], [0.0, 1.54, 12.36], [1.54, 0.0, 12.7], [0.0, 1.54, 14.62], [1.54, 0.0, 14.96], [3.07, 1.54, 16.78], [1.53, 9.2, 18.27], [3.07, 1.54, 20.04], [1.53, 0.06, 20.46], [3.07, 4.6, 6.85], [1.53, 3.07, 7.21], [3.07, 4.6, 9.04], [1.53, 3.07, 10.53], [0.0, 4.61, 12.36], [1.54, 3.07, 12.7], [0.0, 4.61, 14.62], [1.54, 3.07, 14.96], [3.07, 4.63, 16.8], [1.53, 3.09, 18.27], [3.07, 4.54, 20.22], [1.53, 3.01, 20.46], [3.07, 7.67, 6.85], [1.53, 6.14, 7.21], [3.07, 7.68, 9.04], [1.53, 6.14, 10.53], [0.0, 7.68, 12.36], [1.54, 6.14, 12.7], [0.0, 7.68, 14.62], [1.54, 6.14, 14.96], [3.07, 7.66, 16.8], [1.53, 6.14, 18.37], [3.07, 7.75, 20.22], [1.53, 6.15, 20.5], [1.74, 1.54, 31.21], [0.2, 0.44, 31.64], [0.2, 7.24, 31.64], [0.19, 8.45, 30.09], [1.72, 7.38, 29.93], [1.72, 0.3, 29.94], [1.69, 1.54, 28.5], [0.15, 0.37, 28.52], [0.15, 7.31, 28.52], [0.08, 8.45, 27.02], [1.62, 7.31, 27.02], [1.62, 0.37, 27.02], [1.57, 1.54, 25.53], [0.04, 0.39, 25.48], [0.04, 7.31, 25.49], [0.01, 8.47, 23.93], [1.55, 7.33, 23.96], [1.55, 0.38, 23.97], [1.53, 1.54, 22.44], [0.0, 0.43, 22.5], [3.07, 7.37, 22.27], [1.74, 6.15, 31.21], [0.2, 5.05, 31.64], [0.2, 2.63, 31.64], [0.19, 3.84, 30.09], [1.72, 2.77, 29.93], [1.72, 4.91, 29.94], [1.69, 6.15, 28.5], [0.15, 4.98, 28.52], [0.15, 2.7, 28.52], [0.08, 3.84, 27.02], [1.62, 2.71, 27.02], [1.62, 4.98, 27.02], [1.57, 6.15, 25.52], [0.04, 4.99, 25.5], [0.04, 2.69, 25.48], [0.01, 3.82, 23.93], [1.55, 2.7, 23.97], [1.55, 4.96, 23.96], [1.53, 6.15, 22.51], [3.07, 4.93, 22.27], [3.07, 2.64, 22.51]], "largest_force_eV_per_A": 0.066}, "run_times": ["structure search with the learned potential PET-MAD and D3 (78 atoms): 121 s on 16 vCPUs (AMD EPYC).", "r²SCAN+rVV10 relaxation of a slab in our DFT code, 3 runs (36 to 78 atoms): 23 to 103 s each on 16 vCPUs (AMD EPYC).", "r²SCAN+rVV10 single point of a slab in our DFT code, 3 runs (36 to 78 atoms): 10 to 109 s each on 16 vCPUs (AMD EPYC)."]}